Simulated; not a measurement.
{"formula": "CaLaGe", "space_group": "P-62m", "property": "a calculation that gave no result", "of": {"calculation": "magnetocrystalline anisotropy", "settings": {"functional": "r2SCAN", "self-consistent": false}}, "method": {"name": "magnetocrystalline anisotropy, for the crystal as relaxed in r²SCAN", "program": "dft"}, "notes": ["The remaining notes are on the crystal's structure and ground state.", "r²SCAN can give a metal moments that are too large, or that the real one lacks, and can choose the wrong order."], "structure": {"cell": {"a": 8.139, "c": 4.565}, "sites": [["Ca", "3f", 0.2592, 0, 0], ["La", "3g", 0.6027, 0, 0.5], ["Ge", "1b", 0, 0, 0.5], ["Ge", "2c", "1/3", "2/3", 0]], "relaxed_in": "r²SCAN", "starting_structure": "a calculated one from the Alexandria database"}, "ground_state": {"method": "r²SCAN", "program": "dft", "energy_above_hull_meV_per_atom": 31, "magnetic_order": "ferromagnetic"}, "notes_on_the_results": {"notes": ["The anisotropy is not settled, since the spins' response to spin–orbit coupling could not be solved."]}, "run_times": {"this_calculation": ["r²SCAN single point with force-theorem magnetic anisotropy, stopped by an error (9 atoms, 200 k-points, spin-polarised): 85 s on 16 vCPUs (Intel Xeon)."]}}